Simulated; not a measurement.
{"formula": "Zr5Sn3Te", "space_group": "P6_3/mcm", "property": "optical response and colour of a metal", "method": {"name": "r²SCAN", "program": "dft", "known_error": "In our tests on 21 metals, its reflectance near 633 nm missed the measured one by 4 percentage points in the median, but by 19 to 28 in copper, TiN and AuAl₂, and in an earlier test by 38 in VN."}, "notes": ["The spectrum is that of independent particles, without local fields or spin–orbit coupling. The free electrons' damping isn't calculated, but taken as 0.1 eV. The transitions between bands are smeared by 0.1 eV, and their lifetimes, which would smooth peaks and dips, are left out.", "A reflectance is a flat surface's at normal incidence, and the colour is that of its mirror reflection in daylight. They and ε are means over polarisations. The film is free-standing and has that mean ε, and the sunlight is AM1.5G. The sphere is far smaller than the wavelength, and a value for a range is a mean over photon energy. The dip is the lowest clear local minimum from 390 to 750 nm, and its place is only rough.", "The lowest plasmon is taken as the first energy at which ε₁ rises through zero with an ε₂ under 2, or under 5 if that zero is sharp. The strongest peak of energy loss can lie far higher. Over 8 eV ε₁ often grazes zero, so the plasmon can be many eV wide, and another zero could have counted. Its energy hasn't been tested against measurement."], "structure": {"cell": {"a": 8.755, "c": 6.117}, "sites": [["Zr", "4d", "1/3", "2/3", 0], ["Zr", "6g", 0.2782, 0, 0.25], ["Sn", "6g", 0.6095, 0, 0.25], ["Te", "2b", 0, 0, 0]], "relaxed_in": "r²SCAN", "starting_structure": "a guess, made by putting other elements into another crystal's structure, and relaxing or resizing it with learned potentials"}, "values": {"unscreened_plasma_energy_of_free_electrons_eV": 2.26, "least_unscreened_plasma_energy_over_polarisations_eV": 1.93, "polarisation_of_plasmon_and_onset": "along c", "lowest_plasmon_eV": 16.48, "interband_onset_eV": null, "reflectance_percent": {"450 nm": 46, "550 nm": 42, "633 nm": 51, "650 nm": 52}, "permittivity_at_633_nm": {"ε1": 0.32, "ε2": 18}, "dip_in_reflectance": {"wavelength_nm": 540, "reflectance_percent": 42}, "interband_ε2": {"0.5 eV": 66, "0.75 eV": 54, "1 eV": 36, "1.25 eV": 26, "1.5 eV": 20, "2 eV": 16, "3 eV": 15, "5 eV": 10}, "colour_CIELAB": {"L*": 72, "a*": 5, "b*": -1, "C*": 5}, "sunlight_absorbed_by_an_opaque_piece_percent": 47, "daylight_through_a_10_nm_film_percent": 31, "width_of_hyperbolic_range_eV": 0.0, "absorption_of_a_small_sphere_in_water_um2_per_um3": {"400 to 700 nm": 13, "700 to 1350 nm": 5.5}, "mean_interband_ε2_from_800_to_2500_nm": 39}, "ground_state": {"method": "r²SCAN", "program": "dft", "energy_above_hull_meV_per_atom": 47, "magnetic_order": "none"}, "notes_on_the_results": {"notes": ["The free electrons' plasma energy is 2.26 eV (1.9 across c and 2.8 along c). The plasmon is given for light polarised along c, where the crystal conducts best. That polarisation's ε₁ first rises through zero at 0.29 eV, but with an ε₂ of 84 that is too damped to count as a plasmon. The lowest zero that is sharp, or has little loss, is the plasmon at 16.48 eV.", "For light polarised along c, the ε₂ of the transitions between bands is already over 1 at 0.3 eV, the lowest energy that is looked at, so no onset is given. A clear window, in which it stays under 1 just above the plasmon, is looked for only where the plasmon lies under 5 eV.", "At 633 nm, by axis, ε is 0.58 + 17i across c and −0.20 + 18i along c.", "The absorption of a small sphere of it in water has no strong, clear peak between 0.5 and 5 eV, but rises to 49 μm² per μm³ by 5 eV. The sphere's plasmon needs ε₁ near −3.5 and a small ε₂.", "From 3.31 eV to 4.23 eV, ε₁ is negative for one polarisation and positive for another, and that is the widest of several such stretches. But to count as hyperbolic it has to be larger in size than ε₂ in both, and no such range is 0.05 eV wide. Within that stretch it comes nearest at 3.52 eV, where ε is 2.8 + 15i across c and −1.2 + 16i along c."]}, "run_times": {"this_property": ["r²SCAN single point with independent-particle optics (18 atoms, 175 k-points, 283 bands, k·p interpolation between the k-points): 2.8 min on 4 vCPUs (AMD EPYC)."]}}